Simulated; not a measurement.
{"formula": "BaS", "space_group": "Fm-3m", "property": "the electronic permittivity and Born charges in a chosen functional, on the same structure", "method": {"name": "the electrons' response, starting from the crystal as relaxed in r²SCAN+rVV10", "program": "our DFT code", "settings": {"functional": "pbesol"}, "run_in": "PBEsol", "as_run": ["Our DFT code calculated the response to a field by perturbation theory in PBEsol, on the structure from r²SCAN+rVV10."], "by_quantity": ["birefringence: PBEsol, on the structure from r²SCAN+rVV10, of the electrons alone, at long wavelengths; in size", "electronic permittivity: PBEsol, on the structure from r²SCAN+rVV10", "refractive index: PBEsol, on the structure from r²SCAN+rVV10, of the electrons alone, at long wavelengths"], "in_general": "Perturbation theory in the chosen functional, with no U, gives the electrons' response to a uniform field, with local fields and exchange and correlation. The structure and magnetic order stay the ground state's, so a difference between functionals is the electrons' alone. Against about 20 crystals' measurements, the mean permittivity in PBEsol was typically 10% high, in r²SCAN 4% high and in HSE06 2% off, more at narrow gaps. Our DFT code, or in a repeat VASP, gives the permittivity and the Born charges, and our own scripts impose the crystal's symmetry and the charges' sum rule, and take square roots for the indices."}, "notes": ["Our DFT code calculated the response to a field by perturbation theory in PBEsol, on the structure from r²SCAN+rVV10."], "values": {"electronic_permittivity_in_PBEsol": 4.91, "refractive_index_in_PBEsol": 2.216, "birefringence_in_PBEsol": 0}, "structure": {"cell": {"a": 6.392}, "sites": [["Ba", "4a", 0, 0, 0], ["S", "4b", 0.5, 0.5, 0.5]], "relaxed_in": "r²SCAN+rVV10", "starting_structure": "a measured one from the Crystallography Open Database"}, "notes_on_the_results": {"notes": ["Electronic permittivity ε∞, with the ions held: 4.91. Well below the gap and above the vibrations, the mean gives a refractive index of 2.216.", "Born charges in e, as means over directions: Ba +2.60, S −2.60."]}, "run_times": {"this_calculation": ["Our DFT code, PBEsol single point (2 atoms, 6×6×6 k-mesh): 1 s on 4 vCPUs (Intel Xeon).", "Our DFT code, PBEsol DFPT permittivity and Born charges with their ground state (2 atoms, 6×6×6 k-mesh, 6×6×6 k-mesh for the field's response in a reduced basis): 6 s on 4 vCPUs (Intel Xeon).", "Together these used 28 vCPU-seconds."]}}